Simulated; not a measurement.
{"formula": "ZrCoGe", "space_group": "P-62m", "property": "electric field gradients and quadrupole couplings", "method": {"name": "r²SCAN", "program": "dft", "known_error": "In our tests on 74 crystals, none a known magnet or with a U, 83 quadrupole couplings lay typically 10% from the measured ones, but small ones can be far off, and in four salts with nearly degenerate d orbitals Fe's Mössbauer splittings were mostly 1.6 to 3 times too large."}, "notes": ["The gradients are for atoms at rest. Vzz is the tensor's principal value of largest size. A coupling is the size of eQVzz/h, for the isotope's tabulated quadrupole moment Q (Stone, IAEA, INDC(NDS)-0833, 2021). A site's number counts its element's sites in the structure's order.", "The gradients are those of the magnetic state, whose order, uneven filling of the orbitals or slight distortion can give a site a gradient or an asymmetry that the structure's symmetry forbids. Where it makes a site's atoms differ, the largest is given. An NQR line leaves out the hyperfine field of that order, which would split it.", "The remaining notes are on the crystal's structure and ground state.", "r²SCAN puts the magnetic metals Cr, Fe and Co too low in energy beside many of their compounds, so one that has been made can seem unstable, most of all where that element is among its competing phases.", "r²SCAN can give a metal moments that are too large, or that the real one lacks, and can choose the wrong order."], "caution": "Some of these results are doubtful; see the notes after them.", "values": {"sites": {"Zr": {"Vzz_1e21_V_per_m2": -0.88, "asymmetry": 0.96, "isotope": "91Zr", "quadrupole_coupling_size_MHz": 3.76, "highest_NQR_line_MHz": 1.0}, "Co": {"Vzz_1e21_V_per_m2": 1.53, "asymmetry": 0.25, "Vzz_axis": "along c", "isotope": "59Co", "quadrupole_coupling_size_MHz": 15.5, "highest_NQR_line_MHz": 3.3}, "Ge1": {"Vzz_1e21_V_per_m2": -1.24, "asymmetry": 0.01, "isotope": "73Ge", "quadrupole_coupling_size_MHz": 5.87, "highest_NQR_line_MHz": 0.979}, "Ge2": {"Vzz_1e21_V_per_m2": -4.26, "asymmetry": 0.0, "isotope": "73Ge", "quadrupole_coupling_size_MHz": 20.2, "highest_NQR_line_MHz": 3.37}}}, "structure": {"cell": {"a": 6.579, "c": 3.758}, "sites": [["Zr", "3f", 0.4135, 0, 0], ["Co", "3g", 0.7551, 0, 0.5], ["Ge", "1a", 0, 0, 0], ["Ge", "2d", "1/3", "2/3", 0.5]], "relaxed_in": "r²SCAN", "starting_structure": "a calculated one from the Alexandria database"}, "ground_state": {"method": "r²SCAN", "program": "dft", "energy_above_hull_meV_per_atom": 12, "magnetic_order": "antiferromagnetic"}, "notes_on_the_results": {"notes": ["By Löwdin's projections, Co's d orbitals hold 7.83 electrons, and dxy + dx²−y² − (dxz + dyz)/2 − dz² is +0.03, with z along the axis of Vzz. These counts move charge from anions to cations, so they compare only between sites with like neighbours, and to about 0.03 electron. A positive imbalance makes Vzz more positive, but uneven p orbitals, which aren't counted, often outweigh it.", "At Zr, Ge1 and Ge2, a coarser mesh of k-points may change the gradient by up to a quarter, or by 0.04 × 10²¹ V/m² where it is small.", "Where the asymmetry is near 1, Vzz's sign and axis say little.", "The remaining notes are on the crystal's structure and ground state.", "The crystal lies 12 meV per atom above another structure of this formula, one from the Materials Project in space group Pnma."]}, "run_times": {"this_property": ["r²SCAN single point with electric field gradients, 2 runs (18 atoms, spin-polarised): 1.9 min (384 k-points) and 3.5 min (700 k-points) on 16 vCPUs (Intel Xeon).", "r²SCAN single point (18 atoms, 384 k-points, spin-polarised): 2.3 min on 16 vCPUs (Intel Xeon).", "Together these used 2.1 vCPU-hours."]}}